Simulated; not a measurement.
{"material": "amorphous Ti₀.₇Si₀.₃O₂ on InAlAs₂", "family": "amorphous insulators on silicon, germanium and other cubic channels", "design": {"channel": "InAlAs2", "host": "Ti", "guest": "Si", "share": 0.3, "nitrogen": 0}, "what": "one periodic stack of amorphous Ti₀.₇Si₀.₃O₂ and InAlAs₂(001), with two interfaces", "formula": "Al24In24Ti35As40O112Si15", "method": "A stack is periodic, with two abrupt interfaces on InAlAs₂(001), and has no native oxide, interlayer, hydrogen or fixed charge. Both of the channel's faces end in Al and In. The insulator has just enough extra anions to take the electrons of the faces' cut bonds. The channel is an unstrained, ordered cell of eight atoms, and not a random alloy. The insulator was melted and quenched between the faces by the learned potential PET-MAD, with every mass set to 25 u, under restraints that keep the channel whole, its back bonds free of anions, the anions apart and the film unpolarised. Then r²SCAN relaxed it for up to about eight steps at one k-point, with the channel's inner planes held, and lined up the two sides by the potentials at their atoms. The insulator's edges are medians over 6 cells of the glass alone, which PET-MAD quenched and r²SCAN relaxed. They are from PBE0 with 1/ε∞ of exact exchange, in one snapshot of PET-MAD's zero-point and 300 K vibrations. The channel's edges are HSE06's at r²SCAN's lattice, with the valence edge raised as spin–orbit coupling raises r²SCAN's. The code is our DFT code, but for the channel's lattice and spin–orbit shift and the glass's ε∞, which are VASP's.", "check_against_measurements": {"summary": "This method failed its check, against internal photoemission from one group on 12 channels and photoemission from seven groups on silicon. Between channels, a change in the insulator's conduction edge over the channel's valence edge was 0.68 eV off (root mean square), where 0.5 was allowed and predicting no change gives 0.70. A change of insulator was 0.69 eV off for electrons, against 0.64, and 0.87 for holes, against 0.92. Without silica, both were about twice as far off as predicting no change. Against internal photoemission, the conduction edges of insulators other than silica lay 0.5 eV too low on silicon, on average, and 0.5 eV too high on germanium. Barriers for holes were 0.7 eV too high on average, and Al₂O₃'s and HfO₂'s on silicon 0.9 to 2.3 eV too high. Nine of the alloy channels weren't compared, SiGe among them. The channel's gap, which the barrier for electrons subtracts, is unchecked, as are the density, the permittivity and the bonds.", "properties": {}}, "caveats": ["The potential feels no long-range field, and it sets where the ions near the interface end up, and so the interface's dipole. Melting eight pairs again in r²SCAN moved their mean barriers by up to 0.7 eV, and the standard errors leave that out.", "A stack has a gap if r²SCAN gives it over 0.3 eV at its one k-point. The others are averaged in, and the mean is unsound if they are the majority.", "By our own rule, a cell is partly crystallised if its cations' strongest Bragg peak is over half a perfect crystal's. Glassy ones have 0.15 to 0.4 of it, and some lie between.", "The hybrid's gaps of these glasses can miss those of real films by about 2 eV either way. Silica's is 9.9 eV against a measured 8.9 (Afanas'ev and Stesmans, 2000)."], "this_stack": {"electron_barrier_ev": 0.48, "hole_barrier_ev": 4.061, "r2scan_gap_at_one_k_point_ev": 0.756}, "mean_of_all_stacks": {"electron_barrier_ev": 0.887, "hole_barrier_ev": 3.653, "percent_with_a_gap": 100.0}, "partly_crystallised": false, "strongest_bragg_peak_of_the_cations": 0.187, "mean_atom_of_the_channel_faces": {"bonds_to_insulator_anions": 2.125, "bonds_to_insulator_cations": 0.188, "bonds_along_the_face": 0.0, "share_with_under_four_bonds": 0.188}, "largest_force_left_ev_angstrom": 0.073, "quench_ps": 13.8, "structure_from_learned_potential": {"lattice_angstrom": [[11.771, 0.0, 0.0], [0.0, 11.771, 0.0], [0.0, 0.0, 33.616]], "sites_fractional": [["Al", 0.0348, 0.9158, 0.4572], ["In", 0.2567, 0.279, 0.4161], ["Al", 0.9891, 0.5019, 0.4409], ["In", 0.3038, 0.7905, 0.4301], ["Al", 0.4715, 0.042, 0.4501], ["In", 0.7181, 0.1917, 0.4333], ["Al", 0.4901, 0.4494, 0.4524], ["In", 0.7323, 0.7766, 0.427], ["As", 0.0921, 0.3892, 0.389], ["As", 0.387, 0.1261, 0.3885], ["As", 0.1166, 0.8597, 0.3926], ["As", 0.4074, 0.6196, 0.3958], ["As", 0.6131, 0.3674, 0.3983], ["As", 0.8963, 0.1127, 0.3954], ["As", 0.5892, 0.8947, 0.3894], ["As", 0.8778, 0.6319, 0.3967], ["Al", 0.9871, 0.2432, 0.3495], ["In", 0.2429, 0.9959, 0.3494], ["Al", 0.9973, 0.7451, 0.3496], ["In", 0.2562, 0.514, 0.3512], ["Al", 0.5046, 0.2548, 0.3487], ["In", 0.7522, 0.0027, 0.3505], ["Al", 0.5022, 0.7487, 0.3487], ["In", 0.7455, 0.4969, 0.3524], ["As", 0.1142, 0.125, 0.3064], ["As", 0.3858, 0.375, 0.3064], ["As", 0.1142, 0.625, 0.3064], ["As", 0.3858, 0.875, 0.3064], ["As", 0.6142, 0.125, 0.3064], ["As", 0.8858, 0.375, 0.3064], ["As", 0.6142, 0.625, 0.3064], ["As", 0.8858, 0.875, 0.3064], ["Al", 0.0, 0.0, 0.2626], ["In", 0.25, 0.25, 0.2626], ["Al", 0.0, 0.5, 0.2626], ["In", 0.25, 0.75, 0.2626], ["Al", 0.5, 0.0, 0.2626], ["In", 0.75, 0.25, 0.2626], ["Al", 0.5, 0.5, 0.2626], ["In", 0.75, 0.75, 0.2626], ["As", 0.1142, 0.375, 0.2189], ["As", 0.3858, 0.125, 0.2189], ["As", 0.1142, 0.875, 0.2189], ["As", 0.3858, 0.625, 0.2189], ["As", 0.6142, 0.375, 0.2189], ["As", 0.8858, 0.125, 0.2189], ["As", 0.6142, 0.875, 0.2189], ["As", 0.8858, 0.625, 0.2189], ["Al", 0.0, 0.25, 0.1751], ["In", 0.25, 0.0, 0.1751], ["Al", 0.0, 0.75, 0.1751], ["In", 0.25, 0.5, 0.1751], ["Al", 0.5, 0.25, 0.1751], ["In", 0.75, 0.0, 0.1751], ["Al", 0.5, 0.75, 0.1751], ["In", 0.75, 0.5, 0.1751], ["As", 0.1142, 0.125, 0.1313], ["As", 0.3858, 0.375, 0.1313], ["As", 0.1142, 0.625, 0.1313], ["As", 0.3858, 0.875, 0.1313], ["As", 0.6142, 0.125, 0.1313], ["As", 0.8858, 0.375, 0.1313], ["As", 0.6142, 0.625, 0.1313], ["As", 0.8858, 0.875, 0.1313], ["Al", 0.0002, 0.998, 0.0893], ["In", 0.2548, 0.2493, 0.0871], ["Al", 0.0082, 0.496, 0.0877], ["In", 0.2564, 0.7425, 0.0862], ["Al", 0.5056, 0.9975, 0.0879], ["In", 0.7465, 0.2532, 0.0874], ["Al", 0.5014, 0.5034, 0.0869], ["In", 0.7503, 0.7467, 0.0847], ["As", 0.1359, 0.3905, 0.044], ["As", 0.3994, 0.1281, 0.0443], ["As", 0.1108, 0.87, 0.0462], ["As", 0.4067, 0.6368, 0.0417], ["As", 0.6144, 0.3781, 0.0429], ["As", 0.8876, 0.1265, 0.0462], ["As", 0.5998, 0.8645, 0.0437], ["As", 0.8952, 0.6142, 0.0431], ["Al", 0.0382, 0.2345, 0.0126], ["In", 0.2513, 0.0024, 0.01], ["Al", 0.9747, 0.7686, 0.0026], ["In", 0.3054, 0.4978, 0.9953], ["Al", 0.4838, 0.2756, 0.9972], ["In", 0.754, 0.9796, 0.0107], ["Al", 0.5382, 0.6874, 0.9779], ["In", 0.7501, 0.5004, 0.9983], ["O", 0.2684, 0.6957, 0.4908], ["O", 0.7936, 0.6013, 0.8919], ["O", 0.0363, 0.5643, 0.6119], ["Si", 0.3978, 0.3025, 0.5938], ["Ti", 0.1349, 0.4758, 0.6613], ["Ti", 0.6014, 0.7154, 0.6356], ["O", 0.4492, 0.6912, 0.6446], ["O", 0.9486, 0.804, 0.8816], ["O", 0.5445, 0.3461, 0.489], ["O", 0.8852, 0.6295, 0.561], ["Ti", 0.7581, 0.5441, 0.5735], ["Ti", 0.241, 0.7078, 0.8442], ["O", 0.0892, 0.1741, 0.5926], ["Si", 0.923, 0.558, 0.6428], ["O", 0.1398, 0.0188, 0.4637], ["O", 0.6747, 0.0477, 0.6103], ["O", 0.5422, 0.8104, 0.9495], ["O", 0.847, 0.7288, 0.7314], ["O", 0.166, 0.1077, 0.6611], ["O", 0.3285, 0.9689, 0.8719], ["Ti", 0.4124, 0.2884, 0.5009], ["O", 0.0666, 0.7952, 0.4847], ["O", 0.3902, 0.7572, 0.8435], ["Ti", 0.8938, 0.9055, 0.7409], ["Si", 0.8328, 0.1206, 0.8008], ["Ti", 0.9627, 0.8226, 0.6439], ["O", 0.5951, 0.4374, 0.9072], ["O", 0.2857, 0.792, 0.6038], ["Si", 0.7119, 0.756, 0.7265], ["O", 0.1347, 0.027, 0.9163], ["O", 0.3776, 0.5821, 0.5634], ["O", 0.8223, 0.4918, 0.6214], ["Ti", 0.6027, 0.9794, 0.7759], ["O", 0.9721, 0.0738, 0.5367], ["Si", 0.4809, 0.3699, 0.7533], ["O", 0.1936, 0.4647, 0.7099], ["Ti", 0.827, 0.7207, 0.8604], ["O", 0.1852, 0.378, 0.852], ["O", 0.2595, 0.9373, 0.5363], ["O", 0.6683, 0.7625, 0.6813], ["O", 0.1959, 0.7967, 0.8052], ["O", 0.6591, 0.0019, 0.941], ["O", 0.0908, 0.5785, 0.4653], ["Ti", 0.1468, 0.7894, 0.7539], ["Ti", 0.5288, 0.0947, 0.6149], ["O", 0.874, 0.0879, 0.8457], ["O", 0.9398, 0.9144, 0.692], ["O", 0.3034, 0.9187, 0.9592], ["O", 0.8044, 0.422, 0.9417], ["O", 0.6799, 0.8046, 0.4837], ["Ti", 0.8443, 0.0371, 0.5113], ["Ti", 0.2552, 0.0389, 0.4959], ["O", 0.8338, 0.5132, 0.7694], ["O", 0.4445, 0.9867, 0.5904], ["O", 0.1298, 0.5926, 0.8656], ["Ti", 0.4465, 0.918, 0.8437], ["Si", 0.6245, 0.8778, 0.9212], ["O", 0.4143, 0.4132, 0.6219], ["O", 0.5364, 0.5727, 0.8072], ["Ti", 0.1034, 0.6341, 0.9233], ["O", 0.7733, 0.4178, 0.5431], ["O", 0.6996, 0.0811, 0.7987], ["O", 0.5407, 0.6367, 0.8835], ["O", 0.3904, 0.1367, 0.4852], ["O", 0.7535, 0.9384, 0.5462], ["O", 0.8959, 0.0454, 0.7671], ["Ti", 0.2376, 0.0109, 0.6961], ["Ti", 0.8636, 0.3328, 0.5107], ["O", 0.0216, 0.4956, 0.9255], ["Si", 0.0651, 0.1768, 0.5456], ["O", 0.5305, 0.8525, 0.7982], ["O", 0.3788, 0.4697, 0.8911], ["O", 0.3636, 0.2269, 0.8625], ["O", 0.7214, 0.4551, 0.8294], ["O", 0.6275, 0.5866, 0.612], ["O", 0.2081, 0.5917, 0.9544], ["O", 0.4713, 0.7888, 0.5354], ["O", 0.016, 0.7441, 0.9524], ["O", 0.2713, 0.6993, 0.7236], ["O", 0.7171, 0.8869, 0.746], ["Ti", 0.9407, 0.3695, 0.9234], ["Si", 0.1364, 0.4917, 0.8319], ["O", 0.9937, 0.2767, 0.9651], ["Ti", 0.2933, 0.3406, 0.8876], ["O", 0.3856, 0.4682, 0.7493], ["Ti", 0.8709, 0.4033, 0.8131], ["O", 0.6495, 0.8254, 0.5965], ["O", 0.13, 0.1306, 0.9911], ["O", 0.1983, 0.7686, 0.8941], ["O", 0.1832, 0.1629, 0.5216], ["Si", 0.1756, 0.2061, 0.628], ["O", 0.1454, 0.3346, 0.6423], ["O", 0.4714, 0.2739, 0.7189], ["O", 0.3795, 0.3539, 0.9761], ["O", 0.0859, 0.6304, 0.7521], ["O", 0.3525, 0.3748, 0.4583], ["O", 0.9963, 0.8179, 0.7688], ["O", 0.8718, 0.8665, 0.9848], ["O", 0.2536, 0.5827, 0.6422], ["Ti", 0.4858, 0.195, 0.8338], ["Ti", 0.6665, 0.5295, 0.779], ["O", 0.4594, 0.58, 0.9529], ["O", 0.898, 0.4144, 0.4677], ["O", 0.6741, 0.6447, 0.9839], ["O", 0.7906, 0.1975, 0.9119], ["O", 0.6453, 0.66, 0.7496], ["O", 0.5768, 0.2173, 0.9626], ["O", 0.164, 0.9313, 0.734], ["O", 0.6689, 0.6467, 0.5405], ["Ti", 0.9387, 0.6424, 0.7684], ["O", 0.0221, 0.4587, 0.8084], ["Si", 0.4602, 0.1397, 0.7113], ["O", 0.9157, 0.6653, 0.8203], ["O", 0.8515, 0.2581, 0.7958], ["O", 0.4843, 0.3041, 0.796], ["Ti", 0.2399, 0.917, 0.9125], ["O", 0.0009, 0.2122, 0.8953], ["O", 0.6111, 0.0754, 0.4577], ["O", 0.3614, 0.3369, 0.549], ["O", 0.3327, 0.1026, 0.7229], ["O", 0.5153, 0.2303, 0.5897], ["O", 0.3212, 0.9, 0.6734], ["O", 0.5618, 0.902, 0.8784], ["O", 0.6078, 0.4236, 0.7476], ["O", 0.8533, 0.9141, 0.6194], ["O", 0.2152, 0.2664, 0.9263], ["O", 0.8947, 0.9562, 0.4708], ["Si", 0.8933, 0.126, 0.891], ["Ti", 0.4035, 0.6511, 0.5168], ["Ti", 0.6428, 0.7897, 0.5332], ["Ti", 0.6451, 0.1514, 0.9227], ["O", 0.7508, 0.8239, 0.9101], ["Ti", 0.8986, 0.8638, 0.9273], ["O", 0.4827, 0.5732, 0.4823], ["O", 0.8047, 0.1883, 0.4955], ["O", 0.1057, 0.6384, 0.5407], ["Ti", 0.2636, 0.7612, 0.6592], ["Si", 0.7399, 0.9349, 0.5956], ["O", 0.8783, 0.3854, 0.8698], ["O", 0.6997, 0.7387, 0.8309], ["Ti", 0.107, 0.1676, 0.9367], ["Ti", 0.2558, 0.5571, 0.7464], ["O", 0.9095, 0.0155, 0.9193], ["O", 0.2338, 0.5604, 0.8052], ["Ti", 0.7386, 0.4628, 0.8879], ["O", 0.1181, 0.7866, 0.6652], ["O", 0.3063, 0.2133, 0.6119], ["O", 0.9974, 0.2929, 0.5335], ["Ti", 0.3611, 0.8746, 0.569], ["O", 0.4863, 0.1158, 0.6649], ["O", 0.8887, 0.6899, 0.6516], ["O", 0.0222, 0.7846, 0.5938], ["O", 0.5468, 0.0571, 0.735], ["Si", 0.127, 0.6779, 0.4952], ["Ti", 0.5487, 0.6992, 0.834], ["O", 0.3668, 0.9361, 0.4604], ["Si", 0.4918, 0.5305, 0.9095], ["O", 0.4749, 0.051, 0.8126], ["Ti", 0.3895, 0.5646, 0.6169], ["Si", 0.0142, 0.6591, 0.5755], ["O", 0.987, 0.497, 0.6792], ["O", 0.5855, 0.1781, 0.8743]]}, "structure_after_r2scan": {"lattice_angstrom": [[11.771, 0.0, 0.0], [0.0, 11.771, 0.0], [0.0, 0.0, 33.616]], "sites_fractional": [["Al", 0.0352, 0.8998, 0.4585], ["In", 0.2521, 0.2715, 0.4164], ["Al", 0.9897, 0.4897, 0.4407], ["In", 0.3041, 0.782, 0.4286], ["Al", 0.4697, 0.0303, 0.4517], ["In", 0.714, 0.1813, 0.4336], ["Al", 0.4931, 0.4329, 0.4545], ["In", 0.7335, 0.7708, 0.4269], ["As", 0.0935, 0.3856, 0.3881], ["As", 0.3862, 0.1212, 0.3905], ["As", 0.1176, 0.8554, 0.3934], ["As", 0.4114, 0.6156, 0.3953], ["As", 0.6136, 0.3606, 0.3992], ["As", 0.8951, 0.1104, 0.3965], ["As", 0.5908, 0.8906, 0.3901], ["As", 0.8802, 0.6274, 0.398], ["Al", 0.9845, 0.2401, 0.3496], ["In", 0.2421, 0.9945, 0.3498], ["Al", 0.9967, 0.7434, 0.3496], ["In", 0.2573, 0.5128, 0.3511], ["Al", 0.5018, 0.2516, 0.3493], ["In", 0.7525, 0.0014, 0.3506], ["Al", 0.5017, 0.7479, 0.3485], ["In", 0.7446, 0.4953, 0.3528], ["As", 0.1142, 0.125, 0.3064], ["As", 0.3858, 0.375, 0.3064], ["As", 0.1142, 0.625, 0.3064], ["As", 0.3858, 0.875, 0.3064], ["As", 0.6142, 0.125, 0.3064], ["As", 0.8858, 0.375, 0.3064], ["As", 0.6142, 0.625, 0.3064], ["As", 0.8858, 0.875, 0.3064], ["Al", 0.0, 0.0, 0.2626], ["In", 0.25, 0.25, 0.2626], ["Al", 0.0, 0.5, 0.2626], ["In", 0.25, 0.75, 0.2626], ["Al", 0.5, 0.0, 0.2626], ["In", 0.75, 0.25, 0.2626], ["Al", 0.5, 0.5, 0.2626], ["In", 0.75, 0.75, 0.2626], ["As", 0.1142, 0.375, 0.2189], ["As", 0.3858, 0.125, 0.2189], ["As", 0.1142, 0.875, 0.2189], ["As", 0.3858, 0.625, 0.2189], ["As", 0.6142, 0.375, 0.2189], ["As", 0.8858, 0.125, 0.2189], ["As", 0.6142, 0.875, 0.2189], ["As", 0.8858, 0.625, 0.2189], ["Al", 0.0, 0.25, 0.1751], ["In", 0.25, 0.0, 0.1751], ["Al", 0.0, 0.75, 0.1751], ["In", 0.25, 0.5, 0.1751], ["Al", 0.5, 0.25, 0.1751], ["In", 0.75, 0.0, 0.1751], ["Al", 0.5, 0.75, 0.1751], ["In", 0.75, 0.5, 0.1751], ["As", 0.1142, 0.125, 0.1313], ["As", 0.3858, 0.375, 0.1313], ["As", 0.1142, 0.625, 0.1313], ["As", 0.3858, 0.875, 0.1313], ["As", 0.6142, 0.125, 0.1313], ["As", 0.8858, 0.375, 0.1313], ["As", 0.6142, 0.625, 0.1313], ["As", 0.8858, 0.875, 0.1313], ["Al", 0.0019, 0.9973, 0.0895], ["In", 0.2557, 0.248, 0.0876], ["Al", 0.0074, 0.4957, 0.088], ["In", 0.257, 0.7424, 0.0867], ["Al", 0.5077, 0.9939, 0.088], ["In", 0.7471, 0.2528, 0.0887], ["Al", 0.5012, 0.5032, 0.0867], ["In", 0.749, 0.7472, 0.0858], ["As", 0.136, 0.3898, 0.0442], ["As", 0.3999, 0.1247, 0.045], ["As", 0.1113, 0.8682, 0.0459], ["As", 0.4061, 0.6369, 0.0409], ["As", 0.6132, 0.3739, 0.0438], ["As", 0.8908, 0.1298, 0.0469], ["As", 0.5977, 0.8591, 0.0421], ["As", 0.8917, 0.6133, 0.0433], ["Al", 0.0408, 0.2348, 0.0124], ["In", 0.251, 0.0023, 0.0101], ["Al", 0.9724, 0.7675, 0.004], ["In", 0.3006, 0.4913, 0.9966], ["Al", 0.4826, 0.2702, 0.9987], ["In", 0.7562, 0.9818, 0.0161], ["Al", 0.5302, 0.6725, 0.9761], ["In", 0.7473, 0.4965, 0.9993], ["O", 0.2675, 0.6824, 0.487], ["O", 0.7812, 0.5919, 0.8918], ["O", 0.0509, 0.563, 0.6136], ["Si", 0.3832, 0.2932, 0.5926], ["Ti", 0.1361, 0.4597, 0.6697], ["Ti", 0.6184, 0.6925, 0.6344], ["O", 0.4715, 0.6454, 0.6386], ["O", 0.9358, 0.7952, 0.8844], ["O", 0.5427, 0.3292, 0.4916], ["O", 0.9043, 0.6205, 0.5593], ["Ti", 0.7816, 0.5293, 0.571], ["Ti", 0.2302, 0.7054, 0.8456], ["O", 0.0746, 0.168, 0.5963], ["Si", 0.9334, 0.546, 0.6409], ["O", 0.1412, 0.9986, 0.4694], ["O", 0.6656, 0.037, 0.6079], ["O", 0.5273, 0.7983, 0.949], ["O", 0.8413, 0.7157, 0.733], ["O", 0.1619, 0.0928, 0.6626], ["O", 0.3176, 0.9647, 0.8693], ["Ti", 0.4087, 0.2722, 0.5013], ["O", 0.0606, 0.7765, 0.4849], ["O", 0.3803, 0.7468, 0.8413], ["Ti", 0.8849, 0.8965, 0.741], ["Si", 0.8292, 0.1071, 0.8016], ["Ti", 0.9538, 0.812, 0.6438], ["O", 0.5896, 0.4255, 0.9065], ["O", 0.2939, 0.7482, 0.6102], ["Si", 0.7067, 0.7447, 0.7276], ["O", 0.1153, 0.0162, 0.9163], ["O", 0.3599, 0.5679, 0.56], ["O", 0.853, 0.4649, 0.616], ["Ti", 0.5978, 0.9723, 0.7765], ["O", 0.9681, 0.0541, 0.5397], ["Si", 0.4763, 0.3624, 0.7525], ["O", 0.1803, 0.445, 0.7203], ["Ti", 0.8142, 0.7157, 0.8625], ["O", 0.1512, 0.3795, 0.8562], ["O", 0.2641, 0.9, 0.5401], ["O", 0.6658, 0.7505, 0.6822], ["O", 0.1854, 0.7951, 0.8068], ["O", 0.6305, 0.998, 0.9361], ["O", 0.0857, 0.5561, 0.471], ["Ti", 0.1345, 0.7855, 0.7558], ["Ti", 0.5196, 0.0834, 0.614], ["O", 0.8825, 0.0728, 0.8446], ["O", 0.9298, 0.9029, 0.692], ["O", 0.2997, 0.9285, 0.9564], ["O", 0.8011, 0.4091, 0.9406], ["O", 0.6695, 0.7918, 0.4835], ["Ti", 0.8433, 0.0216, 0.5114], ["Ti", 0.2589, 0.012, 0.5005], ["O", 0.8228, 0.5032, 0.7699], ["O", 0.435, 0.9669, 0.5941], ["O", 0.1126, 0.5975, 0.8652], ["Ti", 0.4344, 0.9089, 0.8414], ["Si", 0.6068, 0.8688, 0.9205], ["O", 0.3948, 0.4095, 0.6183], ["O", 0.531, 0.5597, 0.8088], ["Ti", 0.0967, 0.6345, 0.9247], ["O", 0.7859, 0.4021, 0.5405], ["O", 0.6974, 0.0626, 0.8035], ["O", 0.5252, 0.6243, 0.8835], ["O", 0.3865, 0.1187, 0.4884], ["O", 0.7491, 0.9237, 0.5457], ["O", 0.8875, 0.0371, 0.7657], ["Ti", 0.2365, 0.9984, 0.6973], ["Ti", 0.8728, 0.3138, 0.5085], ["O", 0.0143, 0.4964, 0.9263], ["Si", 0.0635, 0.1551, 0.5485], ["O", 0.5207, 0.8457, 0.7963], ["O", 0.3724, 0.4481, 0.8895], ["O", 0.3206, 0.2218, 0.8477], ["O", 0.7147, 0.4399, 0.8295], ["O", 0.6768, 0.574, 0.6139], ["O", 0.2026, 0.5893, 0.9548], ["O", 0.4707, 0.7676, 0.5389], ["O", 0.0102, 0.7418, 0.9538], ["O", 0.2652, 0.6907, 0.7254], ["O", 0.7112, 0.876, 0.7466], ["Ti", 0.9409, 0.3667, 0.9228], ["Si", 0.1182, 0.4937, 0.833], ["O", 0.9973, 0.2767, 0.9647], ["Ti", 0.2755, 0.3285, 0.8824], ["O", 0.3821, 0.4631, 0.751], ["Ti", 0.8601, 0.3924, 0.8131], ["O", 0.6447, 0.8118, 0.5965], ["O", 0.1282, 0.1276, 0.9903], ["O", 0.1937, 0.7653, 0.8955], ["O", 0.1873, 0.1267, 0.5307], ["Si", 0.1661, 0.1948, 0.6306], ["O", 0.1388, 0.3196, 0.6493], ["O", 0.4595, 0.268, 0.7179], ["O", 0.3737, 0.3445, 0.9788], ["O", 0.0804, 0.6281, 0.754], ["O", 0.3541, 0.3607, 0.459], ["O", 0.9875, 0.8143, 0.7703], ["O", 0.8673, 0.8645, 0.9867], ["O", 0.2488, 0.5692, 0.6536], ["Ti", 0.4606, 0.188, 0.8321], ["Ti", 0.6576, 0.5199, 0.7792], ["O", 0.4504, 0.5632, 0.9522], ["O", 0.9004, 0.3931, 0.4647], ["O", 0.668, 0.6329, 0.9791], ["O", 0.7655, 0.1877, 0.9017], ["O", 0.6363, 0.6533, 0.7517], ["O", 0.5815, 0.2149, 0.965], ["O", 0.1572, 0.9264, 0.7352], ["O", 0.6827, 0.6331, 0.541], ["Ti", 0.9308, 0.6275, 0.7707], ["O", 0.0075, 0.4695, 0.8061], ["Si", 0.4601, 0.1323, 0.7112], ["O", 0.9002, 0.6648, 0.8206], ["O", 0.8427, 0.2455, 0.7969], ["O", 0.4859, 0.2959, 0.7948], ["Ti", 0.2308, 0.9169, 0.9114], ["O", 0.9856, 0.2039, 0.8973], ["O", 0.608, 0.0681, 0.4609], ["O", 0.346, 0.3223, 0.5477], ["O", 0.3367, 0.0852, 0.724], ["O", 0.5008, 0.2194, 0.5894], ["O", 0.3141, 0.8832, 0.6746], ["O", 0.5461, 0.8822, 0.8765], ["O", 0.6018, 0.4175, 0.7457], ["O", 0.8435, 0.9007, 0.6194], ["O", 0.2175, 0.2469, 0.9228], ["O", 0.8939, 0.9403, 0.4711], ["Si", 0.8794, 0.1172, 0.8899], ["Ti", 0.3984, 0.6376, 0.5151], ["Ti", 0.6419, 0.7723, 0.5332], ["Ti", 0.6239, 0.1477, 0.9213], ["O", 0.7364, 0.8177, 0.9118], ["Ti", 0.8837, 0.8592, 0.9297], ["O", 0.4851, 0.5575, 0.4838], ["O", 0.8072, 0.1711, 0.4961], ["O", 0.1244, 0.6392, 0.5433], ["Ti", 0.2482, 0.7434, 0.6664], ["Si", 0.7314, 0.9229, 0.5946], ["O", 0.8801, 0.3831, 0.8687], ["O", 0.6868, 0.7347, 0.833], ["Ti", 0.1003, 0.1593, 0.9364], ["Ti", 0.2511, 0.5491, 0.7501], ["O", 0.8871, 0.0113, 0.9208], ["O", 0.2258, 0.5519, 0.8078], ["Ti", 0.7338, 0.4503, 0.8885], ["O", 0.105, 0.7743, 0.6701], ["O", 0.2947, 0.2051, 0.6133], ["O", 0.0074, 0.2708, 0.5305], ["Ti", 0.3623, 0.8446, 0.5744], ["O", 0.4851, 0.1057, 0.6649], ["O", 0.8855, 0.6748, 0.6494], ["O", 0.027, 0.7806, 0.5961], ["O", 0.5545, 0.0615, 0.736], ["Si", 0.1283, 0.6637, 0.4957], ["Ti", 0.5383, 0.6895, 0.8349], ["O", 0.3684, 0.9209, 0.4631], ["Si", 0.4823, 0.5141, 0.9088], ["O", 0.4694, 0.043, 0.8116], ["Ti", 0.3639, 0.5613, 0.6147], ["Si", 0.0288, 0.6548, 0.5767], ["O", 0.9877, 0.4931, 0.681], ["O", 0.5345, 0.1808, 0.8788]]}, "definitions": "The barrier for holes is the channel's valence edge less the insulator's, and that for electrons is the insulator's conduction edge less the channel's. By our own rule, the glass's valence edge passes over one filled level for every 20 anions, which in oxides usually puts it 0.2 to 0.7 eV under the highest, and with nitrogen can put it further. Its conduction edge passes over up to as many empty levels that are spread over fewer than ten atoms.", "run_times": ["r²SCAN and HSE06 on the channel's crystal in our DFT code (8 atoms): 322 s on 16 vCPUs (Intel Xeon).", "melt, quench and vibrations of the glass with PET-MAD, 6 runs (108 atoms): 1,566 to 6,342 s each on 4 vCPUs (AMD EPYC, Intel Xeon).", "r²SCAN relaxation of the glass in our DFT code, 6 runs (108 atoms): 240 to 844 s each on 16 vCPUs (AMD EPYC, Intel Xeon).", "levels of the glass in our DFT code, once with HSE06 and twice with dielectric-dependent PBE0, 6 runs (108 atoms): 323 to 597 s each on 16 vCPUs (AMD EPYC, Intel Xeon).", "melt and quench of the insulator on the channel with PET-MAD, 10 runs (250 atoms): 665 to 2,977 s each on 16 vCPUs (AMD EPYC, Intel Xeon).", "r²SCAN relaxation of the stack in our DFT code, 10 runs (250 atoms): 241 to 758 s each on 16 vCPUs (AMD EPYC, Intel Xeon)."]}